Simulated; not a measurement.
{"formula": "BaMg2InSi", "space_group": "I4mm", "property": "relaxed structure and formation energy", "method": {"name": "r²SCAN", "program": "dft", "known_error": "On alloys and other crystals with few anions or none in our tests, it missed measured formation enthalpies by 0.05 eV per atom and volumes by 1.5% on average. Its competing phases and elements may have used any of our builds. Put on one zero, their energies agreed within 0.13 meV per atom in nine of ten, but about one magnetic run in fifty ended in another state."}, "notes": ["A learned potential took the relaxation's first steps, and DFT finished it. No distortion of lower symmetry was looked for, except any that an order of spins or orbitals brings, so the crystal may be unstable against one.", "The hull is built from a list of measured and predicted phases of these elements, in the same method. Most of those were relaxed by a learned potential and then loosely by DFT, which in a few left the potential's cell as it was.", "The states at the Fermi level are averaged over about 0.1 eV.", "Our list of phases has no other structure of this formula, so none was compared."], "structure": {"cell": {"a": 4.708, "c": 12.08}, "sites": [["Ba", "2a", 0, 0, 0], ["Mg", "4b", 0, 0.5, 0.236], ["In", "2a", 0, 0, 0.3838], ["Si", "2a", 0, 0, 0.6089]], "relaxed_in": "r²SCAN", "before_relaxation": {"source": "a calculated one from the Open Quantum Materials Database", "space_group": "I4mm", "cell": {"a": 4.717, "c": 12.158}, "sites": [["Ba", "2a", 0, 0, 0], ["Mg", "4b", 0, 0.5, 0.2366], ["In", "2a", 0, 0, 0.3849], ["Si", "2a", 0, 0, 0.6107]]}}, "values": {"formation_energy_eV_per_atom": -0.404, "energy_above_hull_meV_per_atom": 11, "cohesive_energy_eV_per_atom": 2.91, "band_gap_eV": 0.0, "states_at_fermi_level_per_eV_per_atom": 0.29, "unenhanced_sommerfeld_coefficient_mJ_per_K2_per_mol_of_atoms": 0.68, "density_g_per_cm3": 4.08, "volume_Å3_per_atom": 26.77, "magnetic_order": "none", "dimensions_of_bonding": 3, "is_polar": true, "nearest_neighbours_Å": {"In–Si": 2.72, "Mg–Si": 2.81, "Ba–Si": 3.58}, "neighbours": {"Ba": "4 Si at 3.58 Å, 4 In at 3.61 Å and 8 Mg (4 at 3.70 and 4 at 3.96 Å)", "Mg": "2 Si at 2.81 Å, 2 In at 2.95 Å, 4 Mg at 3.33 Å and 4 Ba (2 at 3.70 and 2 at 3.96 Å)", "In": "1 Si at 2.72 Å, 4 Mg at 2.95 Å and 4 Ba at 3.61 Å", "Si": "1 In at 2.72 Å, 4 Mg at 2.81 Å and 4 Ba at 3.58 Å"}, "lowest_mixture_of_other_formulas": [{"formula": "Ba5Mg19Si12", "space_group": "P-62m", "share_of_atoms": 0.514, "formation_energy_eV_per_atom": -0.332, "structure_is_by_analogy": true}, {"formula": "BaMg2In2", "space_group": "I4/mmm", "share_of_atoms": 0.25, "formation_energy_eV_per_atom": -0.421, "structure_is_from": "the Materials Project"}, {"formula": "BaIn2", "space_group": "Imma", "share_of_atoms": 0.15, "formation_energy_eV_per_atom": -0.655, "structure_is_from": "the Materials Project"}, {"formula": "BaMgSi", "space_group": "P4/nmm", "share_of_atoms": 0.086, "formation_energy_eV_per_atom": -0.477, "structure_is_from": "the Materials Project"}], "energy_above_that_mixture_meV_per_atom": 11}, "notes_on_the_results": {"notes": ["The formation energy is relative to bcc Ba, hcp Mg, tetragonal In and diamond Si.", "No moments survive from a start with parallel spins."]}, "run_times": {"relaxation_and_ground_state": ["The learned potential PET-MAD, first guess at the structure, which DFT may not use (5 atoms): 16 s on 4 vCPUs (AMD EPYC).", "r²SCAN single point, 4 runs (5 atoms): from 6 s (243 k-points, light settings) to 11 s (800 k-points) on 4 vCPUs (AMD EPYC), summing to 32 s.", "r²SCAN relaxation (5 atoms, 288 k-points, 6 steps): 16 s on 4 vCPUs (AMD EPYC).", "r²SCAN single point with band energies (5 atoms, 400 k-points, bands at 153 k-points): 16 s on 4 vCPUs (AMD EPYC).", "Together these used 5.3 vCPU-minutes."]}}